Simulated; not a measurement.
{"case": "Cd in place of Al or Ga at the interface of Al₀.₂₅Ga₀.₇₅N on GaN(0001)", "method": "The results below are calculated by density functional theory, and not measured. Each follows the name of its functional. The learned potential PET-MAD relaxed 102 starting structures. From its lowest and displacements of the best, r²SCAN in our DFT code (PAW, 500 eV, Gaussian smearing of 0.1 eV) relaxed 22 to 0.02 eV/Å on a shifted 4×4 k-mesh, and gave the listed sites' values on 10×10. The cell keeps the clean superlattice's size. HSE06, also in our DFT code, ran on the whole cell at r²SCAN's structures. Its value is its difference from r²SCAN on 4×4, added to r²SCAN's. Taking that on 3×3 instead moves the energies and shifts that are given by up to 0.01 eV. For 4 of HSE06's sites our DFT code warned that a state with a gap or unpaired electrons might lie lower, which wasn't pursued. Band edges are the bulk crystal's in the same functional, placed in the cell by the potential at its atoms. A site has spin only where a moment is given, but HSE06 also allows it on the others that have no wide gap. Nothing has spin–orbit coupling.", "check_against_measurements": "Eight partition energies, of B, P and As between Si or Ge and SiGe and of Be and Zn at junctions on GaAs and InP, were compared with values worked out from measured concentrations, after scaling to the measured alloy where that differed. r²SCAN had the preferred side right in all eight and missed them by 0.05 eV (root mean square), and HSE06 by 0.07 eV, against 0.12 eV for guessing no preference. Arsenic was tested only against Ge, and the values on Si are means over two ordered alloys, of which that with 25% Ge gave P no preference. No measurement tested the segregation energies to the interface itself, the shifts, the offsets, any interstitial, any other dopant or host, or any other sort of junction.", "numerical_checks": "In 13 cases at such junctions, r²SCAN single points in VASP came within 0.02 eV of our DFT code's for one segregation energy each and any shift, and a finer k-mesh moved those by up to 0.02 eV. A longer search found no lower site for that energy. In eight more, with Li, Na, Cu, Br, Tl, Pb, Sc and Cd, r²SCAN in VASP came within 0.03 eV.", "limits": "This is one ordered interface at 0 K, with one dopant atom in each cell. It has no steps, dislocations, vacancies, clusters or second phases, which can dominate a real sample, and nothing tests whether so much of the dopant would dissolve.", "interface": "Calculated figures here are r²SCAN's, unless another method is named. The cell is a coherent (0001) superlattice of 23 Å of GaN and 23 Å of Al₀.₂₅Ga₀.₇₅N, in the wurtzite structure, at r²SCAN's lattice constant of GaN (a = 3.183 Å). The Al₀.₂₅Ga₀.₇₅N is stretched by 0.7% in the plane. The Al₀.₂₅Ga₀.₇₅N is an ordered stand-in for the random alloy, in which every N has one Al and three Ga neighbours. The two interfaces have opposite polarisation charges, and the doped one, in the cell's middle, has the Al₀.₂₅Ga₀.₇₅N on the Ga-polar face. In the clean cell no carriers screen those charges, so an electron's energy changes by −0.09 eV/nm upwards through the GaN and by +0.09 through the Al₀.₂₅Ga₀.₇₅N. These fields depend on the layers' thicknesses, and a dopant's carriers can screen them. The atoms and the period were relaxed in r²SCAN from the ideal lattice's sites. No intermixed or stepped interface was tried, and there are no dislocations.", "definitions": "The segregation energy is that of the cell with Cd on the lowest site found at the interface, less that with it on the lowest found in one side's interior, both in place of Al or Ga. It is negative where the dopant prefers the interface, which reaches from about 3.8 Å under the boundary to 2.6 Å over it. The boundary is the height at which GaN, below, meets Al₀.₂₅Ga₀.₇₅N. The energies in sites count from that lowest site at the interface. Every cell is neutral and has one dopant, so in an interior too the dopants form a sheet. Its carriers can pass to the other side, 1 to 2 nm away, so that reference isn't a bulk crystal's at a set Fermi level. The shift is the rise that the dopant gives to the bands of Al₀.₂₅Ga₀.₇₅N against those of GaN, from the electrostatic potential at each side's deep atoms, followed along its slope to the boundary. Only one of the cell's two interfaces is doped. An offset is the edge of Al₀.₂₅Ga₀.₇₅N less that of GaN. Sites that replace different atoms are compared at the chemical potentials that the crystals GaN and AlGa₃N₄ set. It wasn't tried in place of N or as an interstitial, where it may lie lower.", "warnings": ["There is no value at a lower density, so how far the results are from a lone dopant's is untested.", "Some of these results are doubtful; see the notes after them."], "dopant_density_in_1e14_per_cm2": 2.85, "segregation_energy_eV": {"from the interior of GaN": {"r2SCAN": -0.02, "HSE06": -0.02}, "from the interior of Al₀.₂₅Ga₀.₇₅N": {"r2SCAN": -0.01, "HSE06": 0.0}}, "band_offset_shift_eV": {"r2SCAN": null, "HSE06": null}, "lowest_site_at_the_interface": {"relaxed_in": "r2SCAN", "place": "the first atomic layer of GaN", "sort": "in place of Ga", "height_over_the_boundary_A": -0.9, "neighbours": "4 N at 2.14 to 2.16 Å", "replaces_atom": 69, "moment_muB": {"r2SCAN": 1.0}}, "partition_energy_eV": {"inside Al₀.₂₅Ga₀.₇₅N less inside GaN": {"r2SCAN": -0.01, "HSE06": -0.02}}, "band_offsets_eV": {"r2SCAN": {"clean": {"valence": -0.21, "conduction": 0.32}}, "HSE06": {"clean": {"valence": -0.21, "conduction": 0.3}}}, "sites": [{"relaxed_in": "r2SCAN", "place": "the interior of GaN", "sort": "in place of Ga", "height_over_the_boundary_A": -11.3, "neighbours": "4 N at 2.14 to 2.16 Å", "replaces_atom": 37, "moment_muB": {"r2SCAN": 1.0}, "counts_as_the_interface": false, "energy_eV": {"r2SCAN": 0.02, "HSE06": 0.02}}, {"relaxed_in": "r2SCAN", "place": "the fifth atomic layer of GaN", "sort": "in place of Ga", "height_over_the_boundary_A": -6.1, "neighbours": "4 N at 2.14 to 2.16 Å", "replaces_atom": 53, "moment_muB": {"r2SCAN": 1.0}, "counts_as_the_interface": false, "energy_eV": {"r2SCAN": 0.02}}, {"relaxed_in": "r2SCAN", "place": "the third atomic layer of GaN", "sort": "in place of Ga", "height_over_the_boundary_A": -3.5, "neighbours": "4 N at 2.14 to 2.16 Å", "replaces_atom": 63, "moment_muB": {"r2SCAN": 1.0}, "counts_as_the_interface": true, "energy_eV": {"r2SCAN": 0.03}, "band_offset_shift_eV": {"r2SCAN": null}}, {"relaxed_in": "r2SCAN", "place": "the third atomic layer of GaN", "sort": "in place of Ga", "height_over_the_boundary_A": -3.5, "neighbours": "4 N at 2.14 to 2.16 Å", "replaces_atom": 61, "moment_muB": {"r2SCAN": 1.0}, "counts_as_the_interface": true, "energy_eV": {"r2SCAN": 0.02}, "band_offset_shift_eV": {"r2SCAN": null}}, {"relaxed_in": "r2SCAN", "place": "the first atomic layer of GaN", "sort": "in place of Ga", "height_over_the_boundary_A": -0.9, "neighbours": "4 N at 2.14 to 2.16 Å", "replaces_atom": 69, "moment_muB": {"r2SCAN": 1.0}, "counts_as_the_interface": true, "energy_eV": {"r2SCAN": 0.0, "HSE06": 0.0}, "band_offset_shift_eV": {"r2SCAN": null, "HSE06": null}}, {"relaxed_in": "r2SCAN", "place": "the second atomic layer of Al₀.₂₅Ga₀.₇₅N", "sort": "in place of Ga", "height_over_the_boundary_A": 1.7, "neighbours": "4 N at 2.14 to 2.17 Å", "replaces_atom": 77, "moment_muB": {"r2SCAN": 1.0}, "counts_as_the_interface": true, "energy_eV": {"r2SCAN": 0.01, "HSE06": 0.0}, "band_offset_shift_eV": {"r2SCAN": null, "HSE06": null}}, {"relaxed_in": "r2SCAN", "place": "the interior of Al₀.₂₅Ga₀.₇₅N", "sort": "in place of Ga", "height_over_the_boundary_A": 11.9, "neighbours": "4 N at 2.14 to 2.17 Å", "replaces_atom": 109, "moment_muB": {"r2SCAN": 1.0}, "counts_as_the_interface": false, "energy_eV": {"r2SCAN": 0.01, "HSE06": 0.0}}, {"relaxed_in": "r2SCAN", "place": "the interior of Al₀.₂₅Ga₀.₇₅N", "sort": "in place of Al", "height_over_the_boundary_A": 11.9, "neighbours": "4 N at 2.13 to 2.16 Å", "replaces_atom": 111, "moment_muB": {"r2SCAN": 1.0}, "counts_as_the_interface": false, "energy_eV": {"r2SCAN": 0.14}}], "change_in_an_electrons_potential_energy": {"about": "In r²SCAN, with the dopant on that lowest site: the median over the other atoms in slices of 4 Å, against the deep atoms of GaN.", "height_over_the_boundary_A": [-22, -18, -14, -10, -6, -2, 2, 6, 10, 14, 18, 22], "eV": [0.02, 0.01, 0.0, 0.0, 0.02, -0.06, 0.11, 0.1, 0.09, 0.07, 0.05, 0.03]}, "why_null": ["For r²SCAN's shift, HSE06's shift and a shift in sites: the doped cell has a partly filled band or bent bands, so that the shift depends on where it's read."], "structures": {"about": "Cartesian positions in Å, both relaxed in r²SCAN. The doped one has the lowest site at the interface, and began from PET-MAD's relaxed structure. Atoms count from 1.", "cell": [[6.3656, 0.0, 0.0], [-3.1828, 5.5127, 0.0], [0.0, 0.0, 46.383]], "boundary_z": 23.05, "clean": ["N -0.001 1.840 0.713", "N -1.591 4.593 0.712", "N 3.182 1.838 0.668", "N 1.589 4.593 0.713", "Ga 1.595 0.922 1.338", "Ga 4.768 0.922 1.338", "Ga -0.001 3.675 1.350", "Ga 3.181 3.670 1.338", "N 1.592 0.920 3.293", "N 4.771 0.920 3.293", "N -0.001 3.675 3.301", "N 3.181 3.673 3.293", "Ga -0.001 1.837 3.931", "Ga -1.594 4.595 3.931", "Ga 3.181 1.838 3.934", "Ga 1.591 4.595 3.931", "N -0.001 1.837 5.886", "N -1.593 4.594 5.886", "N 3.181 1.838 5.888", "N 1.591 4.594 5.886", "Ga 1.590 0.919 6.523", "Ga 4.773 0.919 6.524", "Ga -0.001 3.675 6.521", "Ga 3.181 3.676 6.523", "N 1.590 0.919 8.478", "N 4.773 0.919 8.478", "N -0.002 3.675 8.477", "N 3.181 3.675 8.478", "Ga -0.001 1.838 9.114", "Ga -1.593 4.594 9.114", "Ga 3.181 1.838 9.114", "Ga 1.590 4.594 9.114", "N -0.001 1.838 11.069", "N -1.593 4.594 11.069", "N 3.182 1.838 11.069", "N 1.590 4.594 11.069", "Ga 1.590 0.919 11.705", "Ga 4.773 0.919 11.706", "Ga -0.002 3.675 11.706", "Ga 3.181 3.675 11.705", "N 1.590 0.919 13.660", "N 4.773 0.919 13.660", "N -0.001 3.676 13.660", "N 3.181 3.676 13.660", "Ga -0.001 1.838 14.297", "Ga -1.593 4.594 14.297", "Ga 3.182 1.838 14.297", "Ga 1.590 4.594 14.297", "N -0.001 1.838 16.252", "N -1.592 4.594 16.251", "N 3.181 1.838 16.251", "N 1.590 4.594 16.252", "Ga 1.590 0.919 16.888", "Ga 4.773 0.919 16.888", "Ga -0.001 3.676 16.890", "Ga 3.181 3.676 16.888", "N 1.590 0.919 18.842", "N 4.773 0.919 18.842", "N -0.001 3.676 18.845", "N 3.181 3.676 18.842", "Ga -0.001 1.837 19.480", "Ga -1.594 4.595 19.480", "Ga 3.181 1.838 19.478", "Ga 1.591 4.595 19.480", "N -0.001 1.835 21.436", "N -1.595 4.596 21.436", "N 3.181 1.838 21.430", "N 1.593 4.596 21.436", "Ga 1.592 0.920 22.075", "Ga 4.771 0.920 22.074", "Ga -0.001 3.675 22.064", "Ga 3.182 3.674 22.075", "N 1.621 0.937 24.034", "N 4.742 0.937 24.034", "N -0.001 3.675 24.010", "N 3.182 3.640 24.034", "Ga -0.001 1.838 24.651", "Ga -1.592 4.594 24.651", "Al 3.182 1.838 24.638", "Ga 1.590 4.594 24.651", "N 0.000 1.873 26.607", "N -1.561 4.576 26.607", "N 3.182 1.838 26.532", "N 1.560 4.576 26.607", "Ga 1.597 0.923 27.211", "Ga 4.767 0.923 27.212", "Al 0.000 3.675 27.207", "Ga 3.182 3.668 27.211", "N 1.624 0.938 29.168", "N 4.741 0.938 29.168", "N 0.000 3.675 29.098", "N 3.182 3.637 29.168", "Ga 0.000 1.844 29.773", "Ga -1.586 4.591 29.772", "Al 3.183 1.838 29.773", "Ga 1.586 4.591 29.773", "N 0.000 1.875 31.730", "N -1.559 4.575 31.729", "N 3.183 1.838 31.663", "N 1.559 4.575 31.730", "Ga 1.597 0.922 32.336", "Ga 4.769 0.922 32.336", "Al 0.000 3.675 32.334", "Ga 3.183 3.669 32.336", "N 1.624 0.938 34.292", "N 4.742 0.938 34.292", "N 0.000 3.675 34.224", "N 3.183 3.638 34.292", "Ga 0.000 1.844 34.898", "Ga -1.586 4.591 34.898", "Al 3.183 1.838 34.897", "Ga 1.586 4.591 34.898", "N 0.000 1.876 36.855", "N -1.559 4.575 36.855", "N 3.183 1.838 36.787", "N 1.559 4.575 36.855", "Ga 1.596 0.922 37.460", "Ga 4.769 0.922 37.460", "Al 0.000 3.675 37.459", "Ga 3.182 3.669 37.460", "N 1.623 0.938 39.417", "N 4.742 0.938 39.417", "N 0.000 3.676 39.350", "N 3.182 3.638 39.417", "Ga 0.000 1.844 40.023", "Ga -1.586 4.591 40.023", "Al 3.182 1.838 40.020", "Ga 1.586 4.591 40.023", "N -0.001 1.876 41.980", "N -1.559 4.575 41.980", "N 3.182 1.838 41.909", "N 1.558 4.575 41.980", "Ga 1.597 0.923 42.584", "Ga 4.767 0.923 42.584", "Al -0.001 3.675 42.585", "Ga 3.182 3.668 42.584", "N 1.625 0.939 44.540", "N 4.738 0.939 44.540", "N -0.001 3.675 44.478", "N 3.182 3.635 44.540", "Ga -0.001 1.842 45.144", "Ga -1.589 4.592 45.143", "Al 3.182 1.838 45.152", "Ga 1.587 4.592 45.144"], "doped": ["N -0.002 1.839 0.716", "N -1.592 4.592 0.716", "N 3.181 1.837 0.671", "N 1.588 4.592 0.716", "Ga 1.594 0.921 1.336", "Ga 4.767 0.921 1.336", "Ga -0.002 3.674 1.347", "Ga 3.180 3.668 1.336", "N 1.590 0.918 3.289", "N 4.769 0.918 3.288", "N -0.003 3.674 3.296", "N 3.180 3.672 3.288", "Ga -0.003 1.835 3.921", "Ga -1.595 4.593 3.921", "Ga 3.180 1.836 3.924", "Ga 1.589 4.593 3.921", "N -0.004 1.835 5.873", "N -1.596 4.592 5.873", "N 3.179 1.836 5.875", "N 1.588 4.593 5.873", "Ga 1.587 0.917 6.505", "Ga 4.770 0.917 6.506", "Ga -0.004 3.673 6.504", "Ga 3.179 3.674 6.506", "N 1.587 0.917 8.457", "N 4.769 0.916 8.457", "N -0.005 3.673 8.456", "N 3.178 3.673 8.457", "Ga -0.005 1.835 9.088", "Ga -1.596 4.592 9.088", "Ga 3.178 1.835 9.088", "Ga 1.586 4.592 9.089", "N -0.005 1.835 11.040", "N -1.597 4.591 11.040", "N 3.177 1.835 11.040", "N 1.586 4.591 11.041", "Ga 1.586 0.916 11.672", "Ga 4.769 0.917 11.672", "Ga -0.007 3.672 11.672", "Ga 3.178 3.672 11.672", "N 1.585 0.916 13.624", "N 4.768 0.918 13.624", "N -0.008 3.671 13.623", "N 3.178 3.671 13.624", "Ga -0.005 1.834 14.258", "Ga -1.598 4.592 14.258", "Ga 3.175 1.834 14.258", "Ga 1.585 4.591 14.248", "N -0.005 1.834 16.211", "N -1.598 4.593 16.211", "N 3.173 1.833 16.210", "N 1.584 4.590 16.193", "Ga 1.584 0.915 16.853", "Ga 4.767 0.909 16.833", "Ga -0.002 3.675 16.835", "Ga 3.170 3.675 16.833", "N 1.583 0.915 18.819", "N 4.766 0.902 18.778", "N 0.004 3.678 18.781", "N 3.165 3.677 18.778", "Ga -0.026 1.843 19.414", "Ga -1.600 4.570 19.420", "Ga 3.193 1.844 19.418", "Ga 1.586 4.591 19.449", "N -0.146 1.911 21.336", "N -1.600 4.437 21.338", "N 3.311 1.910 21.335", "N 1.590 4.590 21.427", "Cd 1.585 0.914 22.165", "Ga 4.763 0.909 22.095", "Ga -0.002 3.677 22.081", "Ga 3.177 3.668 22.092", "N 1.619 0.935 24.306", "N 4.738 0.937 24.060", "N -0.006 3.671 24.033", "N 3.182 3.634 24.059", "Ga -0.014 1.843 24.737", "Ga -1.594 4.579 24.737", "Al 3.188 1.841 24.729", "Ga 1.588 4.591 24.692", "N -0.011 1.883 26.689", "N -1.558 4.562 26.689", "N 3.206 1.851 26.617", "N 1.562 4.577 26.654", "Ga 1.603 0.926 27.249", "Ga 4.773 0.921 27.288", "Al 0.004 3.677 27.282", "Ga 3.185 3.673 27.288", "N 1.629 0.940 29.216", "N 4.746 0.936 29.237", "N 0.008 3.680 29.167", "N 3.184 3.641 29.237", "Ga 0.007 1.844 29.827", "Ga -1.582 4.597 29.827", "Al 3.184 1.838 29.828", "Ga 1.590 4.593 29.840", "N 0.004 1.877 31.782", "N -1.556 4.577 31.782", "N 3.185 1.839 31.716", "N 1.562 4.577 31.790", "Ga 1.599 0.923 32.385", "Ga 4.772 0.925 32.384", "Al 0.002 3.676 32.383", "Ga 3.187 3.670 32.384", "N 1.626 0.939 34.338", "N 4.744 0.939 34.338", "N 0.001 3.676 34.271", "N 3.185 3.638 34.338", "Ga 0.002 1.845 34.938", "Ga -1.584 4.592 34.938", "Al 3.185 1.839 34.937", "Ga 1.588 4.592 34.937", "N 0.001 1.876 36.892", "N -1.558 4.576 36.892", "N 3.184 1.838 36.825", "N 1.560 4.576 36.891", "Ga 1.597 0.922 37.492", "Ga 4.770 0.922 37.491", "Al 0.001 3.676 37.491", "Ga 3.184 3.670 37.491", "N 1.624 0.938 39.445", "N 4.742 0.938 39.445", "N 0.000 3.675 39.378", "N 3.183 3.638 39.445", "Ga 0.000 1.844 40.046", "Ga -1.586 4.591 40.046", "Al 3.183 1.838 40.043", "Ga 1.586 4.591 40.046", "N -0.001 1.875 42.000", "N -1.559 4.575 42.000", "N 3.182 1.837 41.930", "N 1.558 4.575 42.000", "Ga 1.597 0.922 42.599", "Ga 4.767 0.922 42.599", "Al -0.001 3.675 42.600", "Ga 3.182 3.667 42.599", "N 1.625 0.938 44.552", "N 4.738 0.938 44.552", "N -0.001 3.675 44.489", "N 3.181 3.635 44.552", "Ga -0.001 1.841 45.149", "Ga -1.589 4.591 45.149", "Al 3.181 1.837 45.159", "Ga 1.586 4.591 45.149"]}, "notes_on_the_results": {"warnings": ["The cell's built-in field acts on any carriers that the dopant frees, so its values depend on the layers' thickness."]}, "run_times": ["r²SCAN relaxation in our DFT code, 31 runs (144 atoms): 77 to 424 s each on 16 vCPUs (AMD EPYC, Intel Xeon).", "search of the dopant's sites with the learned potential PET-MAD (144 atoms): 257 s on 16 vCPUs (AMD EPYC).", "r²SCAN single point in our DFT code, 21 runs (4 to 144 atoms): 7 to 311 s each on 16 vCPUs (AMD EPYC, Intel Xeon).", "r²SCAN single point in our DFT code, 8 runs (144 atoms): 336 to 600 s each on 60 vCPUs (AMD EPYC, Intel Xeon).", "run in our DFT code that needed a larger machine (144 atoms): 211 s on 16 vCPUs (AMD EPYC).", "HSE06 single point in our DFT code, 6 runs (144 atoms): 93 to 770 s each on 60 vCPUs (AMD EPYC, Intel Xeon).", "HSE06 single point in our DFT code (144 atoms): 199 s on 16 vCPUs (AMD EPYC).", "HSE06 single point in our DFT code, 3 runs (144 atoms): 184 to 324 s each on 32 vCPUs (AMD EPYC).", "run in our DFT code that needed a larger machine (144 atoms): 729 s on 32 vCPUs (AMD EPYC).", "r²SCAN band edges of a bulk crystal in our DFT code, 4 runs (4 to 16 atoms): 6 to 23 s each on 16 vCPUs (AMD EPYC).", "HSE06 band edges of a bulk crystal in our DFT code, 2 runs (4 to 16 atoms): 10 to 40 s each on 16 vCPUs (AMD EPYC)."]}